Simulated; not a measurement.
{"formula": "MgIrIn4", "space_group": "I4/mcm", "property": "Bader charges", "method": {"name": "r²SCAN, with Bader's analysis of the density", "program": "our DFT code", "known_error": "In our tests on over 100 crystals, our DFT code's and VASP's mean charges of an element differed by 0.01 e in the median, and by about 0.3 e at most, in perchlorates, where our DFT code's match a calculation with all the electrons."}, "notes": ["A Bader charge is not an oxidation state: in a salt it's usually smaller, and in an alloy it also counts how the atoms share the space.", "Our own script averages the atoms' charges, and gives any maximum of the density on a bond between two like atoms of a non-metal or metalloid to those atoms.", "Electrons between the atoms, as in an electride, count as an atom's unless the density has a maximum there.", "The values leave out spin–orbit coupling."], "caution": "The crystal's structure or ground state is in some doubt; see the notes after the results.", "structure": {"cell": {"a": 6.954, "c": 10.753}, "sites": [["Mg", "4c", 0, 0, 0], ["Ir", "4a", 0, 0, 0.25], ["In", "16l", 0.1564, 0.6564, 0.1432]], "relaxed_in": "r²SCAN", "starting_structure": "a calculated one from the Open Quantum Materials Database"}, "values": {"mean_charges_e": {"Mg": 1.57, "Ir": -1.83, "In": 0.07}, "mean_basin_volumes_Å3": {"Mg": 6.4, "Ir": 26.9, "In": 24.2}}, "ground_state": {"method": "r²SCAN", "program": "our DFT code", "energy_above_hull_meV_per_atom": 0, "magnetic_order": "none"}, "notes_on_the_results": {"notes": ["The remaining notes are on the crystal's structure and ground state.", "Learned potentials relaxed some other structures of this formula and put them higher, and DFT didn't calculate them, so one may still be lower."]}, "run_times": {"this_property": ["Our DFT code, r²SCAN single point with Bader charges (12 atoms, 7×7×7 k-mesh): 35 s on 4 vCPUs (AMD EPYC)."]}}